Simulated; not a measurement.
{"formula": "FeRuO4", "space_group": "P2_1/c", "property": "altermagnetism and spin splitting", "method": {"name": "r²SCAN+U (U = 2.5 eV on Fe)", "program": "dft", "known_error": "Its classing of a given order agreed with a second analysis for all 137 antiferromagnets in our tests, and r²SCAN overstated the largest splitting by 40% in the one metal that we set against photoemission (Yang et al., arXiv:2405.12575)."}, "notes": ["These values belong to the calculated collinear order, which may well not be the real one, and another order would have others.", "A mean splitting is over a k-mesh with points where symmetry allows no splitting, which in our tests made it typically 5% too low, and can hide most of a small one.", "The remaining notes are on the crystal's structure and ground state.", "r²SCAN+U can choose the wrong magnetic order, or give one to a crystal that really has none."], "caution": "The crystal's structure or ground state is in some doubt; see the notes after the results.", "structure": {"cell": {"a": 5.486, "b": 4.571, "c": 5.484, "beta": 113.27}, "sites": [["Fe", "2a", 0, 0, 0], ["Ru", "2d", 0.5, 0, 0.5], ["O", "4e", 0.1616, 0.1924, 0.3592], ["O", "4e", 0.3539, 0.7064, 0.6623]], "relaxed_in": "r²SCAN+U (U = 2.5 eV on Fe)", "starting_structure": "a calculated one from the Alexandria database"}, "values": {"is_altermagnet": true, "largest_spin_moment_within_a_sphere_μB": 3.92, "wave_type": "d", "mean_splitting_in_the_top_1_eV_of_filled_states_eV": 0.075, "mean_splitting_in_the_bottom_1_eV_of_empty_states_eV": 0.082, "largest_splitting_in_those_filled_states_eV": 0.364, "is_clearly_below_other_sorts_of_order": null, "best_other_order_less_best_altermagnet_meV_per_magnetic_atom": 6.6}, "ground_state": {"method": "r²SCAN+U", "program": "dft", "energy_above_hull_meV_per_atom": 0, "magnetic_order": "antiferromagnetic"}, "notes_on_the_results": {"notes": ["In the calculated order, spins are parallel out to 3.02 Å, and opposed in all of the Fe–Fe pairs at 3.57 Å and in all of the Fe–Ru pairs at 3.57 Å. The real crystal's pattern can be another.", "It is an altermagnet, of d-wave type. No translation or inversion takes one spin's atoms to the other's, but a twofold screw rotation does. So the two spins' bands are split, with a sign that changes across two surfaces through Γ. Of the orders that were searched, the best that isn't an altermagnet lies 6.6 meV per Fe or Ru atom higher. An order that alternates from cell to cell is no altermagnet. For each of the 7 distinct ways to double the cell, the one that is most like this order was also run, with no atom moved from this order's own relaxed structure. The lowest of those, which alternates across the (001) planes, lies 14 meV per Fe or Ru atom higher. The energy that is given for the best other order counts the lowest of the doubled cells too.", "The splittings leave out spin–orbit coupling, and are between each band and the same band of the other spin at its k-point. The largest splitting found in the top 1 eV of the filled states is 0.36 eV, between −0.87 and −0.50 eV from the valence top, at a point near k = (0.21, 0.25, −0.12). Bands are paired in order of energy, which understates a splitting where they cross. Here k is in the reciprocal axes of the conventional cell.", "The remaining notes are on the crystal's structure and ground state.", "The crystal has moments on Ru, which has no U, and in our tests on such compounds the gap in r²SCAN+U was typically a third of HSE06's.", "The ground state leaves out spin–orbit coupling, which is strong on Ru, and can change or remove the moments, and with them the order and any gap."]}, "run_times": {"this_property": ["r²SCAN+U single point, 8 runs (spin-polarised): from 15 s (24 atoms, 96 k-points) to 36 s (12 atoms, 192 k-points) on 16 vCPUs, summing to 2.8 min."]}}